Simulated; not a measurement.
{"formula": "CdS", "space_group": "P6_3mc", "property": "a dopant's or impurity's charge states, levels and formation energy", "of": {"defect": "Al on Cd's site"}, "series": ["Guests on Cd's site in CdS (P6_3mc)", "Al on Cd's site in different crystals"], "results": {"r²SCAN+rVV10": {"method": {"name": "r²SCAN+rVV10 supercell at one k-point, searched from several starting structures in PBEsol, corrected for its size, and set against HSE06's band edges, with the energies of the states that are stable or nearly so from a larger supercell of 96 atoms", "program": "VASP 6.6.1 for the supercells and the alignment of the band edges, and our DFT code for the host's permittivities, gap in HSE06 and competing phases, with our own scripts for the search, the relaxations and the size correction", "known_error": "As it's run here, 16 levels of single donors were 0.12 eV from measured ones on average, or 39% of their mean depth. It gave no value for 4 more, which may be the harder ones. The tests of the method as it's run here weren't blind: the calculation, and our rules for which values count, were refined after results on those cases had been seen, though nothing was fitted to them. With earlier builds and no larger supercell, a blind test missed our pass mark on 20 donors, whose depths were 0.15 eV from measured ones on average (75% of the mean depth). Formation energies were checked only for 8 interstitial 3d metals in Si, and were 0.43 eV (16%) from measured ones on average, and mostly too low.", "formation_energies": "They are VASP's, all raised by 0.05 eV, which is our DFT code's difference from it on single points at a charge of +1, each with its own elements. That is because VASP's PAW files here are lighter."}, "values": {"host_band_gap_in_HSE06_eV": 2.23, "stable_charges": [1, 0], "transition_levels": [{"charges": "+1/0", "rests_on": "a hydrogen-like model with r²SCAN's band mass", "above_valence_band_eV": 2.2, "below_conduction_band_eV": 0.03, "kind": "shallow donor"}], "formation_energy_with_fermi_level_at_valence_band_top_eV": {"+1": -1.75, "0": 0.45}, "formation_energy_with_fermi_level_in_mid_gap_eV": -0.64, "growth_for_these_energies": {"favours_the_defect": "most", "chemical_potentials_from_elements_at_0_K_eV": {"Al": -0.9, "Cd": 0.0}, "in_equilibrium_with": ["elemental Cd", "solid CdAl₂S₄ from the Materials Project"]}}, "bader_charges": {"method": "Bader's partition of r²SCAN+rVV10's density in our DFT code, on VASP's structures and spins, in units of e. They are usually much smaller than formal charges.", "by_the_cell's_charge": {"+1": {"guest": 2.36, "atom_that_it_replaces": 0.94, "nearest_neighbours": [{"element": "S", "count": 4, "mean_charge": -1.19, "in_the_perfect_crystal": -0.94}]}}}, "second_code": {"method": "Our DFT code repeated the stable states in r²SCAN+rVV10 as single points on VASP's structures and spins, with its own PAW files and its own energies of the elements. It then searched each for a lower electronic state, with the spin free and the atoms held. The structures, the band edges, any change in a larger supercell and any hydrogen-like estimate are taken from the first calculation, so those aren't checked.", "formation_energy_from_the_elements_in_mid_gap": {"VASP_eV": -1.59, "dft_eV": -1.53, "difference_as_percent": 3.5}, "search_by_charge": {"+1": "It found no state more than 0.05 eV lower."}}}, "HSE06": {"method": {"name": "HSE06 supercell at one k-point, with the atoms relaxed from where r²SCAN+rVV10 left them after a search in PBEsol, and corrected for its size, with r²SCAN+rVV10's changes of energy in a larger supercell of 96 atoms", "program": "Our DFT code, after the semilocal runs in VASP 6.6.1, with our own scripts for the search, the relaxations and the size correction", "known_error": "As it's run here, 19 levels of single donors were 0.10 eV from measured ones on average, or 32% of their mean depth. It gave no value for 1 more, which may be the harder ones. The tests of the method as it's run here weren't blind: the calculation, and our rules for which values count, were refined after results on those cases had been seen, though nothing was fitted to them. With an earlier build of VASP, no larger supercell and the atoms held, a blind test missed our pass mark on 20 donors, whose depths were 0.13 eV from measured ones on average (59% of the mean depth)."}, "values": {"host_band_gap_eV": 2.23, "stable_charges": [1, 0], "transition_levels": [{"charges": "+1/0", "rests_on": "a hydrogen-like model with r²SCAN's band mass", "above_valence_band_eV": 2.2, "below_conduction_band_eV": 0.03, "kind": "shallow donor"}]}}, "DD-RSH-CAM": {"method": {"name": "DD-RSH-CAM supercell at one k-point, with the atoms relaxed from where r²SCAN+rVV10 left them after a search in PBEsol, and corrected for its size, with r²SCAN+rVV10's changes of energy in a larger supercell of 96 atoms", "program": "Our DFT code, after the semilocal runs in VASP 6.6.1, with our own scripts for the search, the relaxations and the size correction", "known_error": "As it's run here, 20 levels of single donors were 0.15 eV from measured ones on average, or 50% of their mean depth, and mostly too deep. The tests of the method as it's run here weren't blind: the calculation, and our rules for which values count, were refined after results on those cases had been seen, though nothing was fitted to them. With an earlier build of VASP, no larger supercell and the atoms held, a blind test missed our pass mark on 17 donors, whose depths were 0.19 eV from measured ones on average (79% of the mean depth)."}, "values": {"host_band_gap_eV": 2.81, "stable_charges": [1, 0], "transition_levels": [{"charges": "+1/0", "rests_on": "a hydrogen-like model with r²SCAN's band mass", "above_valence_band_eV": 2.78, "below_conduction_band_eV": 0.03, "kind": "shallow donor"}]}}}, "agreement": "The functionals r²SCAN+rVV10, HSE06 and DD-RSH-CAM agree that this defect can turn positive (a donor level), and that it is stable at a charge of +1 and 0. A level counts here however deep it is, and needn't dope the crystal. The one level that can be compared is (+1/0): r²SCAN+rVV10, HSE06 and DD-RSH-CAM make it shallow by the same hydrogen-like model, and differ by under 1% of the gap. These results aren't independent: the hybrids start from r²SCAN+rVV10's structures and spins, or from each other's, and try no other charge, and r²SCAN+rVV10 takes HSE06's band edges.", "formation_energy_from_the_elements_in_mid_gap": {"about": "The guest comes from its element at 0 K, and any atom that it replaces returns to its own, so no compound limits their chemical potentials. The Fermi level is in the middle of HSE06's gap, and each method has its own lowest charge there. The elements have r²SCAN's structures and magnetic orders in each method, but for weak moments and moves worth under 0.05 eV, and any change that r²SCAN found in a larger supercell is added in each. Unless it's noted otherwise, the r²SCAN and rev-vdW-DF2 values are VASP's, shifted by our DFT code's difference from it on single points in r²SCAN. The HSE06 value comes from the same code and supercells as its levels, with no dispersion forces. The rev-vdW-DF2 value comes from single points in VASP on r²SCAN's structures and spins, at each charge within 0.5 eV of the lowest in r²SCAN. HSE06's and rev-vdW-DF2's formation energies haven't been checked against measurements.", "r²SCAN+rVV10": {"program": "VASP, shifted towards our DFT code", "charge": 1, "energy_eV": -1.53}, "HSE06": {"program": "our DFT code", "charge": 1, "energy_eV": -1.58, "by_charge_with_fermi_level_at_valence_band_top_eV": {"+1": -2.69}}, "rev-vdW-DF2": {"program": "VASP, shifted towards our DFT code", "charge": 1, "energy_eV": -1.62}, "agreement": {"on_the_sign": "they agree", "spread_eV": 0.09, "spread_as_percent_of_the_mean_size": 6}}, "explaining_quantities": {"about": "These are for the first supercell, and the charges that came out stable, except those whose energy is only an estimate. Each functional relaxes from the last one's structure, and stops once it's predicted to gain under 8 meV more (16 in r²SCAN, after its first step), so distances may be a few hundredths of an Å off its own minimum, or still the last one's. One k-point can split bonds that should be equal, by as much as 6% for a soft centre in a narrow gap, and so a splitting of that size doesn't show a real distortion. A guest's move off its site may be false too. Orbitals are Kohn–Sham ones at the supercell's one k-point, which misses the band edges, and count from that functional's own valence-band top with no correction for the cell's charge, so they aren't transition levels. The nearest atoms needn't all be bonded.", "host_band_edges_on_r²SCAN+rVV10's_structure_with_the_mean_potentials_aligned": {"r²SCAN+rVV10": {"valence_band_top_eV": 0.0, "conduction_band_bottom_eV": 1.6}, "HSE06": {"valence_band_top_eV": -0.38, "conduction_band_bottom_eV": 1.85}}, "host_static_permittivity_in_r²SCAN_principal_values": [8.5, 8.5, 9.1], "r²SCAN+rVV10": {"moments_and_shares": "within VASP's atomic spheres", "nearest_atoms_of_the_replaced_atom_Å": {"S": [2.53, 2.53, 2.53, 2.54]}, "by_charge": {"+1": {"nearest_atoms_Å": {"S": [2.28, 2.29, 2.29, 2.29]}, "guest_off_its_site_Å": 0.02, "largest_move_of_a_host_atom_Å": 0.26, "the_cell's_moment_μB": 0, "highest_filled_orbital": {"eV": -0.27, "percent_on_the_guest": 0}, "lowest_empty_orbital": {"eV": 2.42, "percent_on_the_guest": 1}}}}, "HSE06": {"moments_and_shares": "Hirshfeld's and Voronoi's, in our DFT code", "nearest_atoms_of_the_replaced_atom_Å": {"S": [2.53, 2.53, 2.53, 2.54]}, "by_charge": {"+1": {"no_atom_moved_in_this_functional": true, "nearest_atoms_Å": {"S": [2.28, 2.29, 2.29, 2.29]}, "guest_off_its_site_Å": 0.02, "largest_move_of_a_host_atom_Å": 0.26, "the_cell's_moment_μB": 0, "highest_filled_orbital": {"eV": -0.28, "percent_on_the_guest": 0}, "lowest_empty_orbital": {"eV": 3.06, "percent_on_the_guest": 2}}}}, "DD-RSH-CAM": {"moments_and_shares": "Hirshfeld's and Voronoi's, in our DFT code", "nearest_atoms_of_the_replaced_atom_Å": {"S": [2.53, 2.53, 2.53, 2.54]}, "by_charge": {"+1": {"no_atom_moved_in_this_functional": true, "nearest_atoms_Å": {"S": [2.28, 2.29, 2.29, 2.29]}, "guest_off_its_site_Å": 0.02, "largest_move_of_a_host_atom_Å": 0.26, "the_cell's_moment_μB": 0, "highest_filled_orbital": {"eV": -0.29, "percent_on_the_guest": 0}, "lowest_empty_orbital": {"eV": 3.68, "percent_on_the_guest": 2}}}}}, "structure": {"host": {"relaxed_in": "r²SCAN+rVV10", "relaxed_by": "our DFT code", "cell": {"a": 4.144, "c": 6.736}, "sites": [["Cd", "2b", "1/3", "2/3", 0], ["S", "2b", "1/3", "2/3", 0.3768]], "starting_structure": "a measured one from the Crystallography Open Database"}, "defect_in_r²SCAN+rVV10": {"supercell_vectors_Å": [[8.287, 0.0, -6.736], [-4.144, 7.177, -6.736], [4.144, 7.177, 6.736]], "the_16_nearest_atoms_from_the_guest_by_charge_Å": {"+1": [["S", -1.87, -1.07, -0.75], ["S", 1.86, -1.09, -0.75], ["S", 0.01, 2.16, -0.76], ["S", 0.02, 0.01, 2.29], ["Cd", -2.05, -1.19, 3.32], ["Cd", -2.03, -1.16, -3.36], ["Cd", 0.0, 2.4, 3.32], ["Cd", 2.09, -1.18, 3.32], ["Cd", 0.02, 2.36, -3.36], ["Cd", 2.05, -1.17, -3.36], ["Cd", 2.08, 3.55, 0.03], ["Cd", -4.11, 0.02, 0.03], ["Cd", 4.12, 0.02, -0.03], ["Cd", 2.03, -3.58, 0.03], ["Cd", -2.08, 3.56, -0.03], ["Cd", -2.04, -3.58, -0.03]]}}}, "notes": {"on all the methods": ["Charges from +1 to −1 were calculated, in a supercell of 48 atoms whose images lie 10.7 Å apart. There, at one mean-value k-point, away from Γ, VASP relaxed 16 defect structures with PBEsol, and then, with r²SCAN+rVV10, the best at each charge that the defect held. A relaxation stops, often at its first step in the second functional, once it is predicted to gain under 4 meV more in the first or 8 meV in the second (16 after its first step), and that gain is counted. One that runs out of steps may have up to 50 meV left. The size correction (after Kumagai and Oba) uses a static permittivity of 8.5 to 9.1 by axis. Of the structures in PBEsol, 4 began from random distortions, at a charge of +1. Where PBEsol left other forms near the best there, the lowest few were relaxed in r²SCAN+rVV10 too. Last, one in PBEsol began from the best structure of a nearby charge. That stage found no clearly lower state that is counted.", "At a charge of +1, it has 4 S at 2.29 Å, where Cd had 4 S at 2.53 Å.", "At a charge of −1 the extra electrons spread widely from each of the search's usual starting structures that settled in PBEsol, whose conduction band lies too low. So four distorted starting structures were relaxed again at a k-point where that band lies 0.78 eV higher. The lowest structure that kept those electrons localised was relaxed in r²SCAN+rVV10 at the usual k-point, and kept them there too.", "Only the nearest neighbours are listed, so longer bonds may be left out.", "Every value leaves out spin–orbit coupling, which in r²SCAN+rVV10 hardly changes the host's gap.", "The host was relaxed with its symmetry kept. On a coarser k-mesh that both codes took, VASP's gap with the supercell's PAW files differs from our DFT code's in HSE06 by −0.007 eV (−0.3%), and in DD-RSH-CAM by +0.011 eV (+0.4%).", "DD-RSH-CAM's share of exact exchange comes from the electronic permittivity in r²SCAN, and wasn't made self-consistent. Fitted to the screening in the random-phase approximation on r²SCAN's bands, its inverse range is 1.25 Å⁻¹.", "The search can still miss a lower structure. In 91 settled defects of a random sample, twelve further random starting structures at each charge that they held lowered the least energy at some Fermi level by over 0.1 eV in 11, in r²SCAN's first supercell. The median of those falls was 0.4 eV (17% of the gap), and the largest 1.9 eV. Counting unstable charges too, 27 of 424 states fell by over 0.1 eV. This record's values include no such further random structures.", "To scale any error here, 0.1 eV is 4.5% of this crystal's gap in HSE06. The tests and other runs of ours that the methods' notes cite mostly used earlier builds of the programs."], "on r²SCAN+rVV10": ["Aligned by the mean electrostatic potential, HSE06's valence-band top lies 0.38 eV below r²SCAN+rVV10's, and its conduction-band bottom 0.26 eV above r²SCAN+rVV10's, whose gap is 1.60 eV with the supercell's settings. Unless it is said below, a deep level stays put while those edges move, so its depth changes by that edge's shift.", "With r²SCAN+rVV10, VASP also relaxed the states that are stable or nearly so in a larger supercell, of 96 atoms whose images lie 13.5 Å apart, and corrected them likewise. That changed their energies by −0.01 eV at +1. The results include those changes, while the structures are the first cell's. Any other charge takes the change of the nearest one that was repeated. Counting from the valence-band top, the first cell alone gave (+1/0) shallow, about 0.03 eV from the conduction-band bottom by a hydrogen-like model.", "The level (+1/0) is shallow: no deeper state of its electron was found by a search that began in PBEsol, and a hydrogen-like model with a calculated band mass of 0.17 free-electron masses binds it by roughly 0.03 eV.", "With the Fermi level at the valence-band top, the formation energy is 4.71 eV at a charge of −1. By these runs that charge is never stable, and in a larger cell the defect may not keep it.", "With the Fermi level less than 1.75 eV above the valence-band top its energy is below zero, so it would form until it had pushed the Fermi level back.", "The chemical potentials rest on energies at 0 K in r²SCAN+rVV10, by our DFT code, of the elements, the host and any competing phases, each relaxed within its symmetry and searched for lower magnetic states in small cells. Those phases were picked from lists of known and predicted crystals by earlier calculations and learned potentials' estimates, so one may have been missed. Unmeasured cells that seem to be only the host with a little of the guest weren't counted."], "on HSE06": ["Our DFT code then relaxed the perfect cell and three of the defect's structures in HSE06, on the same lattice but without dispersion forces. The perfect cell's atoms hardly moved. The valence-band top and the gap of 2.23 eV are HSE06's by our DFT code for the crystal's own cell, whose atoms were relaxed likewise, but on a k-mesh and with its symmetry kept. That hardly changed the gap.", "At each structure's end our DFT code searched for a lower electronic state, with the net spin free. The atoms were held in that search, so it can miss a state that is lower only once they have moved. For the states that count it found none more than 0.03 eV lower.", "With r²SCAN+rVV10, VASP also relaxed the states that are stable or nearly so in a larger supercell, of 96 atoms whose images lie 13.5 Å apart, and corrected them likewise. That changed their energies by −0.01 eV at +1. HSE06 wasn't run in that cell, and its energies at those charges are given the same changes. Any other charge takes the change of the nearest one that was repeated.", "As the Fermi level rises through the gap, the defect's charge goes from +1 to 0. (+1/0) is shallow: no deeper state of its electron was found, and a hydrogen-like model with a calculated band mass of 0.17 free-electron masses binds it by roughly 0.03 eV. No negative state was found to be stable in the gap.", "Counting from the valence-band top, the study from r²SCAN+rVV10's energies, in the same gap, has (+1/0) shallow, about 0.03 eV from the conduction-band bottom by a hydrogen-like model.", "In HSE06 some of the charge is in a band at a charge of 0, so that state is left out.", "The defect's own relaxation in HSE06 gained 0.00 eV at +1 and 0.02 eV at −1.", "These further numbers aren't settled. A state at a charge of 0 isn't counted, since some of the charge is in a band. If it is counted, then by HSE06's own states, at +1, 0 and −1, (+1/0) lies 0.58 eV inside the conduction band. The energy of so spread an electron depends on the cell. At its one k-point, the perfect crystal's lowest empty level lies 0.93 eV above the conduction-band bottom, and the electron gains up to 0.11 eV by exchange with itself.", "A shallow level's depth isn't the hybrid's own, since the model takes the mass and permittivity that the study in r²SCAN used."], "on DD-RSH-CAM": ["Our DFT code then relaxed the perfect cell and three of the defect's structures in DD-RSH-CAM, on the same lattice but without dispersion forces. The perfect cell's atoms hardly moved. The valence-band top and the gap of 2.81 eV are DD-RSH-CAM's by our DFT code for the crystal's own cell, whose atoms were relaxed likewise, but on a k-mesh and with its symmetry kept. That hardly changed the gap. DD-RSH-CAM's share of exact exchange falls from 100% at short range to 18% at long range, which is the inverse of the crystal's electronic permittivity, and is half way between at 0.4 Å.", "At each structure's end our DFT code searched for a lower electronic state, with the net spin free. The atoms were held in that search, so it can miss a state that is lower only once they have moved. For the states that count it found none more than 0.03 eV lower.", "With r²SCAN+rVV10, VASP also relaxed the states that are stable or nearly so in a larger supercell, of 96 atoms whose images lie 13.5 Å apart, and corrected them likewise. That changed their energies by −0.01 eV at +1. DD-RSH-CAM wasn't run in that cell, and its energies at those charges are given the same changes. Any other charge takes the change of the nearest one that was repeated.", "As the Fermi level rises through the gap, the defect's charge goes from +1 to 0. (+1/0) is shallow: no deeper state of its electron was found, and a hydrogen-like model with a calculated band mass of 0.17 free-electron masses binds it by roughly 0.03 eV. No negative state was found to be stable in the gap.", "Counting from the valence-band top, the study from r²SCAN+rVV10's energies, in HSE06's gap of 2.2 eV, has (+1/0) shallow, about 0.03 eV from the conduction-band bottom by a hydrogen-like model.", "In DD-RSH-CAM some of the charge is in a band at a charge of 0, so that state is left out.", "The defect's own relaxation in DD-RSH-CAM gained 0.00 eV at +1 and 0.02 eV at −1.", "These further numbers aren't settled. A state at a charge of 0 isn't counted, since some of the charge is in a band. If it is counted, then by DD-RSH-CAM's own states, at +1, 0 and −1, (+1/0) lies 0.41 eV inside the conduction band. The energy of so spread an electron depends on the cell. At its one k-point, the perfect crystal's lowest empty level lies 0.98 eV above the conduction-band bottom, and the electron gains up to 0.31 eV by exchange with itself.", "A shallow level's depth isn't the hybrid's own, since the model takes the mass and permittivity that the study in r²SCAN used."]}, "run_times": ["HSE06 single point, with a search for lower states, in our DFT code (48 atoms): 164 s on 8 vCPUs (AMD EPYC).", "HSE06 relaxation, with a search for lower states, in our DFT code, 4 runs (48 atoms): 53 to 200 s each on 8 vCPUs (AMD EPYC, Intel Xeon).", "HSE06 band edges of the host in our DFT code (4 atoms): 5 s on 16 vCPUs (AMD EPYC).", "HSE06 relaxation of the host's own cell in our DFT code (4 atoms): 7 s on 8 vCPUs (AMD EPYC).", "DD-RSH-CAM single point, with a search for lower states, in our DFT code (48 atoms): 169 s on 8 vCPUs (AMD EPYC).", "DD-RSH-CAM relaxation, with a search for lower states, in our DFT code, 4 runs (48 atoms): 79 to 245 s each on 8 vCPUs (AMD EPYC).", "DD-RSH-CAM band edges of the host in our DFT code (4 atoms): 6 s on 16 vCPUs (AMD EPYC).", "DD-RSH-CAM relaxation of the host's own cell in our DFT code (4 atoms): 24 s on 8 vCPUs (Intel Xeon).", "HSE06 single point of a reference in our DFT code, 2 runs (1 to 2 atoms): 11 to 17 s each on 8 vCPUs (AMD EPYC).", "r²SCAN+rVV10 single point, with a search for lower states, in our DFT code, 2 runs (48 atoms): 30 to 35 s each on 8 vCPUs (AMD EPYC).", "r²SCAN+rVV10 single point of a reference in our DFT code, 2 runs (1 to 2 atoms): 4 s each on 8 vCPUs (AMD EPYC)."]}